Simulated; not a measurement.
{"formula": "PdGa", "space_group": "P2_13", "property": "relaxed structure and ground state", "method": {"name": "PBE+D3", "program": "dft", "in_general": "The crystal is relaxed with density functional theory in a plane-wave PAW code, using PBE+D3, with spin. That is PBE, a GGA functional, with the D3(BJ) correction for dispersion forces. DFT starts from a learned potential's guess (PET-MAD or PET-OMat) where that lies near the starting structure, and from the starting structure too where the guess goes far. A few collinear magnetic orders are tried wherever a moment survives, and the relaxation keeps the starting symmetry unless such an order lowers it. All this is at 0 K, for perfectly ordered crystals, without zero-point energy, spin–orbit coupling or a Hubbard U."}, "structure": {"cell": {"a": 4.893}, "sites": [["Pd", "4a", 0.3566, 0.3566, 0.3566], ["Ga", "4a", 0.6565, 0.6565, 0.6565]], "relaxed_in": "PBE+D3", "starting_structure": "a measured one from the Crystallography Open Database", "before_relaxation": {"space_group": "P2_13", "cell": {"a": 4.897}, "sites": [["Pd", "4a", 0.3576, 0.3576, 0.3576], ["Ga", "4a", 0.657, 0.657, 0.657]]}}, "values": {"volume_Å3_per_atom": 14.65, "density_g_per_cm3": 9.99, "formation_energy_eV_per_atom": -0.687, "band_gap_eV": 0.0, "magnetic_order": "none"}, "measured": ["Measured at 295 K: a = 4.897 Å (Armbrüster et al., Zeitschrift für Kristallographie - New Crystal Structures 225, 617, 2010; COD 8103055). The relaxed volume is 0.2% smaller. In the measured cell, the relaxed fractional coordinates put every atom within 0.01 Å of its measured place."], "notes_on_the_results": {"notes": ["Relaxed PdGa: space group P2_13, 8 atoms in the primitive cell, 14.65 Å³ per atom, 9.99 g/cm³", "Neighbours: Pd has 7 Ga (1 at 2.54, 3 at 2.58 and 3 at 2.70 Å) and 6 Pd at 3.01 Å. Ga has 7 Pd (1 at 2.54, 3 at 2.58 and 3 at 2.70 Å) and 6 Ga at 3.03 Å.", "Formation energy: −0.687 eV per atom, from fcc Pd (space group Fm-3m) and α-Ga (space group Cmce).", "Magnetism: no moments. No lower state came from starting with parallel spins.", "Band gap (PBE+D3): none, so it is a metal. Its electrons could fill whole bands, but these overlap the next by at least 1.51 eV. The density of states at the Fermi level, averaged over about 0.1 eV, is 0.27 per eV per atom."]}, "run_times": {"this_calculation": ["PBE+D3 single point, 5 runs (8 atoms): from 4 s (250 k-points, light settings) to 17 s (686 k-points) on 4 vCPUs, summing to 45 s.", "PBE+D3 relaxation (8 atoms, 432 k-points, 5 steps): 23 s on 4 vCPUs (AMD EPYC).", "PBE+D3 single point with band energies (8 atoms, 432 k-points, bands at 121 k-points): 16 s on 4 vCPUs (AMD EPYC).", "s-dftd3, D3 dispersion energies at several volumes (8 atoms): 2 s on 4 vCPUs (AMD EPYC).", "Together these used 5.7 vCPU-minutes."]}}